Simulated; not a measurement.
{"formula": "Ca4Ni3In16", "space_group": "P4/mmm", "property": "plasma frequency and Fermi velocity", "method": {"name": "r²SCAN", "program": "The DFT code and BoltzTraP2 26.3.1", "known_error": "In our tests on 28 metals, its plasma frequencies missed the measured ones by 13% in the median and were mostly too high, most of all in the magnets Fe and FeSn, at 1.7 and 2.6 times the measured."}, "notes": ["BoltzTraP2 interpolated the bands from 1800 irreducible k-points. The sums over the Fermi surface are at 300 K, without spin–orbit coupling. The plasma frequency is Drude's, unscreened. All electrons are taken to have one mean free path λ, which isn't calculated. Correlations that make electrons heavier are left out."], "structure": {"cell": {"a": 6.6, "c": 12.172}, "sites": [["Ca", "4i", 0, 0.5, 0.193], ["Ni", "1a", 0, 0, 0], ["Ni", "2e", 0, 0.5, 0.5], ["In", "2g", 0, 0, 0.212], ["In", "2h", 0.5, 0.5, 0.2003], ["In", "4j", 0.2729, 0.2729, 0], ["In", "8r", 0.2504, 0.2504, 0.3809]], "relaxed_in": "r²SCAN", "starting_structure": "a calculated one from the Alexandria database"}, "values": {"plasma_frequency_eV": 3.24, "rms_fermi_velocity_1e5_m_per_s": 4.94, "resistivity_times_mean_free_path_1e-16_ohm_m2": 25.3, "lowest_plasma_frequency_eV": 3.05, "highest_plasma_frequency_eV": 3.33, "resistivity_times_mean_free_path_along_best_axis_1e-16_ohm_m2": 24.5, "resistivity_times_mean_free_path_along_worst_axis_1e-16_ohm_m2": 27.1}, "ground_state": {"method": "r²SCAN", "program": "dft", "energy_above_hull_meV_per_atom": 34, "magnetic_order": "none"}, "notes_on_the_results": {"notes": ["The plasma frequency is 3.33 eV in the ab plane and 3.05 along c, with a root mean square of 3.24. On their own k-mesh, these sums have 0.38 states per eV and atom at the Fermi level.", "The resistivity times λ is 24.5 × 10⁻¹⁶ Ω m² in the ab plane and 27.1 along c, with a harmonic mean of 25.3."]}, "run_times": {"this_property": ["r²SCAN single point with band energies, 12 runs (23 atoms, 100 k-points): from 19 s (bands at 50 k-points) to 4.5 min (bands at 900 k-points) on 16 vCPUs, summing to 25 min.", "BoltzTraP2, band interpolation and Boltzmann transport, 6 runs (23 atoms): from 3 s (14 bands, 24 irreducible k-points) to 28 s (12 bands, 1,800 irreducible k-points) on 4 vCPUs (AMD EPYC), summing to 53 s.", "Together these used 6.7 vCPU-hours."]}}